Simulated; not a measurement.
{"formula": "ThS", "space_group": "Fm-3m", "property": "formation and cohesive energy", "units": {"formation energy": "eV per atom", "cohesive energy": "eV per atom"}, "notes": ["The measured volume is a single paper's, mostly at room temperature, and other papers' can differ from it by 1 or 2%.", "These energies are for 0 K, without zero-point motion, and without spin–orbit coupling unless their method names it.", "The starting structure is a measured one from the Crystallography Open Database, with 2 atoms in the primitive cell.", "A method without structure_from relaxed the crystal itself. Its time sums all of its runs on this crystal, with any search of magnetic orders. A method with structure_from starts from that ground state, whose runs its time leaves out, and so does one with relaxed_again_from, which then relaxes the crystal by its own method. Runs on elements and free atoms, which many crystals share, are mostly left out too. Machines differ, so like runs' times can differ severalfold. K-points are counted before symmetry."], "calculated": {"learned potentials": [{"method": "MACE-MPA-0 (a learned potential that was trained on PBE), at its own relaxed structure and not DFT's", "program": "UPET 0.3.1; MACE 0.3.16; ASE 3.30", "values": {"formation energy": -1.848}, "vCPU_hours": 0.26, "longest_run": "The learned potentials MACE-MPA-0, PET-MAD, PET-OMat and PET-OMATPES, relaxation in each (32 atoms): 1.9 min on 4 vCPUs (AMD EPYC)", "time_is_shared_with": ["PET-MAD", "PET-OMATPES", "PET-OMat"]}, {"method": "PET-MAD (a learned potential that was trained on r²SCAN), at its own relaxed structure and not DFT's", "program": "UPET 0.3.1; MACE 0.3.16; ASE 3.30", "values": {"formation energy": -2.068}, "vCPU_hours": 0.26, "longest_run": "The learned potentials MACE-MPA-0, PET-MAD, PET-OMat and PET-OMATPES, relaxation in each (32 atoms): 1.9 min on 4 vCPUs (AMD EPYC)", "time_is_shared_with": ["PET-OMATPES", "PET-OMat", "MACE-MPA-0"]}, {"method": "PET-OMat (a learned potential that was trained on PBE), at its own relaxed structure and not DFT's", "program": "UPET 0.3.1; MACE 0.3.16; ASE 3.30", "values": {"formation energy": -1.838}, "vCPU_hours": 0.26, "longest_run": "The learned potentials MACE-MPA-0, PET-MAD, PET-OMat and PET-OMATPES, relaxation in each (32 atoms): 1.9 min on 4 vCPUs (AMD EPYC)", "time_is_shared_with": ["PET-MAD", "PET-OMATPES", "MACE-MPA-0"]}, {"method": "PET-OMATPES (a learned potential that was trained on r²SCAN), at its own relaxed structure and not DFT's", "program": "UPET 0.3.1; MACE 0.3.16; ASE 3.30", "values": {"formation energy": -2.042}, "vCPU_hours": 0.26, "longest_run": "The learned potentials MACE-MPA-0, PET-MAD, PET-OMat and PET-OMATPES, relaxation in each (32 atoms): 1.9 min on 4 vCPUs (AMD EPYC)", "time_is_shared_with": ["PET-MAD", "PET-OMat", "MACE-MPA-0"]}], "the local density approximation": [{"method": "LDA", "program": "our DFT code", "notes": ["Its PAW files were made for PBE, and in tests two programs' LDA formation energies typically differed by 0.01 eV per atom, and by 0.02 in oxides."], "values": {"formation energy": -2.014}, "volume_above_measured_percent": -2.3, "vCPU_hours": 0.04, "longest_run": "Our DFT code, LDA relaxation (2 atoms, 17×17×17 k-mesh, 3 steps): 8 s on 4 vCPUs (Intel Xeon)"}], "GGAs": [{"method": "BLYP", "program": "our DFT code", "values": {"formation energy": -1.795}, "volume_above_measured_percent": 8.2, "vCPU_hours": 0.067, "longest_run": "Our DFT code, BLYP relaxation (2 atoms, 12×12×12 k-mesh, spin-polarised, 4 steps): 9 s on 4 vCPUs (Intel Xeon)"}, {"method": "PBE", "program": "VASP 6.6.1", "values": {"formation energy": -1.845}, "volume_above_measured_percent": 2.5}, {"method": "PBE", "program": "our DFT code", "values": {"formation energy": -1.855}, "volume_above_measured_percent": 2.4, "vCPU_hours": 0.072, "longest_run": "Our DFT code, PBE relaxation (2 atoms, 12×12×12 k-mesh, spin-polarised, 4 steps): 7 s on 4 vCPUs (Intel Xeon)"}, {"method": "PBEsol", "program": "our DFT code", "values": {"formation energy": -1.956}, "volume_above_measured_percent": -0.9, "vCPU_hours": 0.083, "longest_run": "Our DFT code, PBEsol single point (4 atoms, 864 k-points, spin-polarised, light settings): 10 s on 4 vCPUs (Intel Xeon)"}, {"method": "PBEsol", "program": "VASP 6.6.1", "values": {"formation energy": -1.947}, "volume_above_measured_percent": -0.8}, {"method": "revPBE", "program": "our DFT code", "values": {"formation energy": -1.764}, "volume_above_measured_percent": 3.6, "vCPU_hours": 0.074, "longest_run": "Our DFT code, revPBE relaxation (2 atoms, 16×16×16 k-mesh, 4 steps): 9 s on 4 vCPUs (Intel Xeon)"}, {"method": "RPBE", "program": "our DFT code", "values": {"formation energy": -1.743}, "volume_above_measured_percent": 4.1, "vCPU_hours": 0.082, "longest_run": "Our DFT code, RPBE relaxation (2 atoms, 12×12×12 k-mesh, spin-polarised, 4 steps): 9 s on 4 vCPUs (Intel Xeon)"}], "GGAs with dispersion forces": [{"method": "BEEF-vdW", "program": "VASP 6.6.1", "values": {"formation energy": -1.829}, "volume_above_measured_percent": 3.4}, {"method": "optB86b-vdW", "program": "VASP 6.6.1", "values": {"formation energy": -1.946}, "volume_above_measured_percent": 1.3}, {"method": "optB88-vdW", "program": "VASP 6.6.1", "values": {"formation energy": -1.951}, "volume_above_measured_percent": 3.2}, {"method": "rev-vdW-DF2", "program": "VASP 6.6.1", "values": {"formation energy": -1.949}, "volume_above_measured_percent": 1.5}, {"method": "rVV10", "program": "VASP 6.6.1", "values": {"formation energy": -1.856}, "volume_above_measured_percent": 6.0}, {"method": "vdW-DF-cx", "program": "VASP 6.6.1", "values": {"formation energy": -1.96}, "volume_above_measured_percent": 0.1}, {"method": "vdW-DF2", "program": "VASP 6.6.1", "values": {"formation energy": -1.82}, "volume_above_measured_percent": 11.7}, {"method": "vdW-DF3-opt2", "program": "VASP 6.6.1", "values": {"formation energy": -1.96}, "volume_above_measured_percent": 1.1}, {"method": "BEEF-vdW, with its ensemble's spread", "program": "VASP 6.6.1", "relaxed_again_from": "r²SCAN", "uncertainty_of_the_calculation": {"formation energy": 0.16}, "values": {"formation energy": -1.829}}], "meta-GGAs": [{"method": "LAK", "program": "VASP 6.6.1", "values": {"formation energy": -1.937}, "volume_above_measured_percent": 6.5}, {"method": "MS2", "program": "VASP 6.6.1", "values": {"formation energy": -1.892}, "volume_above_measured_percent": 0.3}, {"method": "OFR2", "program": "VASP 6.6.1", "notes": ["In our tests this functional took one or more elements, which it isn't run on, to energies that seem too low by over 0.1 eV per atom. A compound could do the same."], "values": {"formation energy": -1.947}, "volume_above_measured_percent": 0.3}, {"method": "revTPSS", "program": "VASP 6.6.1", "notes": ["In our tests this functional took one or more elements, which it isn't run on, to energies that seem too low by over 0.1 eV per atom. A compound could do the same."], "values": {"formation energy": -1.935}, "volume_above_measured_percent": 1.3}, {"method": "r²SCAN", "program": "our DFT code", "values": {"formation energy": -2.041, "cohesive energy": 6.49}, "volume_above_measured_percent": 2.8, "vCPU_hours": 0.091, "longest_run": "Our DFT code, r²SCAN relaxation (2 atoms, 12×12×12 k-mesh, spin-polarised, 4 steps): 10 s on 4 vCPUs (AMD EPYC)"}, {"method": "r²SCAN", "program": "VASP 6.6.1", "values": {"formation energy": -2.033, "cohesive energy": 6.46}, "volume_above_measured_percent": 2.8}, {"method": "r²SCAN+D4", "program": "our DFT code", "values": {"formation energy": -2.079}, "volume_above_measured_percent": 1.9, "vCPU_hours": 0.093, "longest_run": "Our DFT code, r²SCAN+D4 relaxation (2 atoms, 12×12×12 k-mesh, spin-polarised, 4 steps): 10 s on 4 vCPUs (Intel Xeon)"}, {"method": "r²SCAN+rVV10", "program": "our DFT code", "values": {"formation energy": -2.076, "cohesive energy": 6.79}, "volume_above_measured_percent": 1.8, "vCPU_hours": 0.1, "longest_run": "Our DFT code, r²SCAN+rVV10 relaxation (2 atoms, 12×12×12 k-mesh, spin-polarised, 4 steps): 10 s on 4 vCPUs (Intel Xeon)"}, {"method": "r²SCAN-L", "program": "VASP 6.6.1", "notes": ["In our tests this functional took one or more elements, which it isn't run on, to energies that seem too low by over 0.1 eV per atom. A compound could do the same."], "values": {"formation energy": -1.99}, "volume_above_measured_percent": 3.1}, {"method": "SCAN", "program": "VASP 6.6.1", "values": {"formation energy": -1.987}, "volume_above_measured_percent": 1.9}, {"method": "r²SCAN+rVV10, corrected for spin–orbit coupling", "program": "our DFT code", "structure_from": "r²SCAN+rVV10", "spin_orbit_shift_from": {"formation energy": "r²SCAN+rVV10+SOC in our DFT code"}, "values": {"formation energy": -2.061}, "vCPU_hours": 0.014, "longest_run": "Our DFT code, r²SCAN+rVV10+SOC single point with density of states (2 atoms, 14×14×14 k-mesh): 13 s on 4 vCPUs (Intel Xeon)"}, {"method": "r²SCAN, corrected for spin–orbit coupling", "program": "our DFT code", "structure_from": "r²SCAN", "spin_orbit_shift_from": {"formation energy": "r²SCAN+SOC in our DFT code"}, "values": {"formation energy": -2.026}, "vCPU_hours": 0.012, "longest_run": "Our DFT code, r²SCAN+SOC single point with density of states (2 atoms, 14×14×14 k-mesh): 11 s on 4 vCPUs (AMD EPYC)"}], "hybrid functionals": [{"method": "B3LYP", "program": "our DFT code", "values": {"formation energy": -1.929}, "volume_above_measured_percent": 5.8, "vCPU_hours": 0.48, "longest_run": "Our DFT code, B3LYP relaxation (2 atoms, 1,024 k-points, 5 steps): 89 s on 16 vCPUs (AMD EPYC)"}, {"method": "HSE06", "program": "our DFT code", "values": {"formation energy": -2.007}, "volume_above_measured_percent": 0.8, "vCPU_hours": 0.55, "longest_run": "Our DFT code, HSE06 relaxation (2 atoms, 1,024 k-points, 5 steps): 1.7 min on 16 vCPUs (AMD EPYC)"}, {"method": "HSE06", "program": "VASP 6.6.1", "values": {"formation energy": -2.01}, "volume_above_measured_percent": 0.8}, {"method": "HSE06+D3", "program": "our DFT code", "values": {"formation energy": -2.14}, "volume_above_measured_percent": -2.9, "vCPU_hours": 0.53, "longest_run": "Our DFT code, HSE06+D3 relaxation (2 atoms, 1,024 k-points, 5 steps): 97 s on 16 vCPUs (AMD EPYC)"}, {"method": "HSEsol", "program": "our DFT code", "values": {"formation energy": -2.085}, "volume_above_measured_percent": -1.0, "vCPU_hours": 0.44, "longest_run": "Our DFT code, HSEsol relaxation (2 atoms, 1,024 k-points, 5 steps): 78 s on 16 vCPUs (AMD EPYC)"}, {"method": "PBE0", "program": "our DFT code", "values": {"formation energy": -2.012}, "volume_above_measured_percent": 0.9, "vCPU_hours": 0.73, "longest_run": "Our DFT code, PBE0 relaxation (2 atoms, 1,024 k-points, 5 steps): 2.4 min on 16 vCPUs (AMD EPYC)"}, {"method": "r²SCAN0", "program": "our DFT code", "values": {"formation energy": -2.108}, "volume_above_measured_percent": 1.7, "vCPU_hours": 0.68, "longest_run": "Our DFT code, r²SCAN0 relaxation (2 atoms, 1,024 k-points, 4 steps): 2.2 min on 16 vCPUs (Intel Xeon)"}, {"method": "r²SCANh", "program": "our DFT code", "values": {"formation energy": -2.068}, "volume_above_measured_percent": 2.3, "vCPU_hours": 1.0, "longest_run": "Our DFT code, r²SCANh relaxation (2 atoms, 1,024 k-points, 4 steps): 3.6 min on 16 vCPUs (AMD EPYC)"}, {"method": "HSE06, corrected for spin–orbit coupling", "program": "our DFT code", "structure_from": "HSE06", "spin_orbit_shift_from": {"formation energy": "r²SCAN+SOC in our DFT code"}, "values": {"formation energy": -1.992}, "vCPU_hours": 0.011, "longest_run": "Our DFT code, r²SCAN+SOC single point with density of states (2 atoms, 14×14×14 k-mesh): 10 s on 4 vCPUs (Intel Xeon)"}], "the RPA": [{"method": "RPA", "program": "VASP 6.6.1", "structure_from": "r²SCAN", "uncertainty_of_the_calculation": {"formation energy": 0.31}, "notes": ["The RPA's orbitals, r²SCAN's and not PBEsol's, were chosen here partly because they matched measured energies and volumes slightly better, in tests that may have included this crystal."], "values": {"formation energy": -1.77}, "notes_on_the_results": {"notes": ["In our tests VASP's RPA missed the measured formation enthalpies of seven relaxed compounds of Th, U, Np and Pu by 0.20 eV per atom on average, mostly by binding them too weakly, and r²SCAN by 0.07. That form of S is over our size limit for this set-up of the RPA, so its energy is taken as that of rhombohedral S₆ (space group R-3), less the 40 meV per atom by which r²SCAN+rVV10 puts that above it."]}}]}, "without_a_value": [{"methods": ["revPBE+D3 in our DFT code"]}, {"methods": ["r²SCAN+D3 in our DFT code"]}, {"methods": ["AM05 in VASP"], "why": "It ran, and gave no value of this that we count. Its report says: Elemental S couldn't be calculated in AM05, so there is no formation energy."}, {"methods": ["r²SCAN in ABINIT"], "why": "Our set-up doesn't run it."}, {"methods": ["PBE+D3 in our DFT code"]}, {"methods": ["AFQMC on cohesion, on r²SCAN in our DFT code"], "why": "Our set-up doesn't run it: This set-up of AFQMC has no energy for a free atom of Th."}, {"methods": ["diffusion Monte Carlo on cohesion, on r²SCAN in our DFT code"], "why": "Our set-up doesn't run it: This tool has no energy for a free atom of Th."}]}